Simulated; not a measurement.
{"formula": "TlCrHfSe4", "space_group": "P2/m", "property": "magnetic ordering temperature, exchange couplings and magnons", "method": {"name": "r²SCAN+rVV10 fit to collinear orders' energies, with a classical Monte Carlo", "program": "The DFT code and UppASD 6.0.2", "known_error": "On insulators in our tests, it came within a quarter of the measured ordering temperature for 8 of 17, and was mostly too high."}, "notes": ["The couplings are from the energies of collinear orders, with the relaxed crystal held. 16 runs were made, in cells of up to 28 atoms. The k-meshes have 24 to 48 points.", "The magnons are from linear spin-wave theory without anisotropy.", "The Curie–Weiss temperature is much rougher than an ordering temperature, and can have the wrong sign where couplings compete.", "A coupling's neighbours are the number of such pairs that an atom of its first site has, on average.", "With the same couplings, quantum spins S would have mean-field and Curie–Weiss temperatures (S + 1)/S times as large as these classical ones.", "For Cr, Mn, Fe and Ni, r²SCAN's couplings are about 1.2 to 2.2 times too strong (judging by Alaei et al., arXiv:2504.15764). Classical spins order too low, which partly hides that in the temperature.", "The values leave out spin–orbit coupling.", "The remaining notes are on the crystal's structure and ground state.", "Without a U, the gap in r²SCAN+rVV10 of a compound with moments on an open d shell can be several times too narrow.", "With spin–orbit coupling a gap in r²SCAN+rVV10 is usually too narrow, so it needn't be nearer the real one than the gap without.", "r²SCAN+rVV10 can choose the wrong magnetic order, or give one to a crystal that really has none."], "values": {"neel_temperature_K": 63, "mean_field_temperature_K": 127, "curie_weiss_temperature_K": 58, "model_keeps_the_order": true, "magnon_bandwidth_meV": 41, "fastest_magnon_speed_km_per_s": 6.0, "slowest_magnon_speed_km_per_s": 1.7, "mean_spins_with_what_they_induce_μB": {"Cr": 3.0}, "chief_couplings": [{"pair": "Cr–Cr", "distance_Å": 3.76, "neighbours": 2, "spins": "parallel", "J_meV": 13.0}, {"pair": "Cr–Cr", "distance_Å": 6.39, "neighbours": 2, "spins": "opposed", "J_meV": 0.8}, {"pair": "Cr–Cr", "distance_Å": 7.41, "neighbours": 4, "spins": "opposed", "J_meV": -2.5}, {"pair": "Cr–Cr", "distance_Å": 7.52, "neighbours": 2, "spins": "parallel", "J_meV": -1.0}, {"pair": "Cr–Cr", "distance_Å": 7.9, "neighbours": 2, "spins": "opposed", "J_meV": -0.25}]}, "structure": {"cell": {"a": 6.386, "b": 3.762, "c": 7.9, "beta": 91.41}, "sites": [["Tl", "1a", 0, 0, 0], ["Cr", "1c", 0, 0, 0.5], ["Hf", "1h", 0.5, 0.5, 0.5], ["Se", "2m", 0.3337, 0, 0.693], ["Se", "2n", 0.1481, 0.5, 0.3166]], "relaxed_in": "r²SCAN+rVV10", "starting_structure": "a calculated one, made by putting other elements into a structure from the Materials Project or the Crystallography Open Database and relaxing it with the learned potential PET-OMat"}, "ground_state": {"method": "r²SCAN+rVV10", "program": "dft", "energy_above_hull_meV_per_atom": 17, "magnetic_order": "antiferromagnetic"}, "notes_on_the_results": {"notes": ["They are fitted to E = −Σ J e·e over pairs of unit vectors, so a positive J favours parallel spins. There are 5 couplings, out to 7.9 Å, which take in those of longer bonds. The fit misses the energies by 0.17 meV per spin, where those energies span 36 meV per spin.", "All of one atom's couplings add up to: Cr +32.8 meV. In such a sum each counts as positive where it favours this order. In the model, parallel spins lie 9.0 meV per spin above this order, with the structure held.", "In the model this order is stable against every small turn, so no spiral, canting or other order lies lower."]}, "run_times": {"this_property": ["r²SCAN+rVV10 single point, 16 runs (spin-polarised): from 9 s (14 atoms, 48 k-points) to 43 s (28 atoms, 24 k-points) on 16 vCPUs (Intel Xeon), summing to 4.9 min.", "UppASD, classical Heisenberg Monte Carlo temperature scan with the model's ground state and spin waves (2 spins and 12 couplings per cell, supercells of some thousands of spins): 21 s on 16 vCPUs (AMD EPYC).", "Together these used 83 vCPU-minutes."]}}